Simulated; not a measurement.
{"material": "amorphous SiO₂/largely crystalline HfO₂ with an oxide layer of 75% Bi and 25% La", "family": "dipole layers between amorphous silica and largely crystalline hafnia", "design": {"dopant": "La", "codopant": "Bi", "share": 75}, "added_cations_1e14_per_cm2": {"Bi": 5.44, "La": 1.81}, "method": "Learned potentials made this structure. NEP89 quenched the two films, and PET-MAD relaxed them, and then, with every mass set to 25 u, melted the middle of the stack at 5000 K, held it at 3200 K for 4.5 ps, cooled it to 1400 K in 9 ps and then to 100 K, and relaxed it. r²SCAN at 500 eV (PAW, Γ point, dipole correction) then relaxed it for up to 12 steps, towards 0.12 eV/Å. Atoms tagged 0 stayed where the potentials put them, and those tagged 2 moved as one body. The undoped stacks' and crystalline oxides' values were calculated beforehand in the DFT code, with the same PAW files. A threshold shift is the vacuum step of a blank, which is the same stack with a layer of HfO₂, less this stack's.", "check_against_measurements": "This method missed its check: for six elements, differences between mean shifts were 0.32 V off, where 0.25 was allowed and predicting no change gives 0.44. That supports a large change's direction, and not its size. The other quantities are unchecked. No measured shift was compared for Bi.", "limits": "There is no silicon channel, gate metal or fixed charge, and the layer was put at the interface by hand. The potentials have no explicit long-range electrostatics. PET-MAD's energies favour large dipoles more than r²SCAN's do, so it probably exaggerates differences between layers. The slab's free faces can set its gap. The melt's height is fixed by an assumed volume for each oxide, which the added thickness mostly repeats.", "note": "This is one small glass. Its step scatters from glass to glass by 0.6 to 1.2 V, depending on the layer, so only the mean of many is a prediction. A state's shares are as the DFT code divides it among the atoms, and another division would give other shares.", "zero_of_the_shifts": "The blank only adds HfO₂ to HfO₂, which should shift nothing, yet its vacuum step lies 0.26 ± 0.05 V from that of the stack with no layer, for an unknown cause. So the zero of these shifts is unsure by about that much, and those from the blank were mostly more negative than the measured ones.", "threshold_shift_of_all_cells_V": {"mean": -0.705, "standard_error": 0.06, "cells": 126, "mean_from_the_stack_with_no_layer": -0.448}, "r2SCAN": {"vacuum_step_hafnia_less_silica_eV": -0.622, "slab_gap_eV": 3.375, "highest_filled_state_shares": {"Si": 0.01, "O": 0.8, "Hf": 0.03, "Bi": 0.15, "La": 0.01}, "lowest_empty_state_shares": {"Si": 0.02, "O": 0.42, "Hf": 0.03, "Bi": 0.44, "La": 0.1}, "threshold_shift_V": -1.072, "largest_force_left_eV_per_angstrom": 0.116, "dopants": {"Bi": {"effective_coordination_number": 3.86, "oxygen_bond_angstrom": 2.223, "share_of_its_oxygens_on_Si": 0.43, "share_of_its_oxygens_on_Hf": 0.48}, "La": {"effective_coordination_number": 5.3, "oxygen_bond_angstrom": 2.413, "share_of_its_oxygens_on_Si": 0.4, "share_of_its_oxygens_on_Hf": 0.4}}, "Si_O_Si_bridges": 41, "oxygens_on_one_Si": 13, "O_O_bonds": 0}, "structure_from_the_learned_potentials": {"cell_angstrom": [10.5, 10.5, 30.0], "elements": "Si O O O O O Si O O O O O Si Si O Si O O O Si O O O Si O Si Si Si O O Si Si O Si Si Si O O O Si Si O Si O O Si O O O O O Si O Si O O O O Si O Si O Si O O O O O O O O O O O O O O O Hf Hf O O O O O Hf Hf Hf Hf O O O O O O O Hf O Hf Hf O Hf O Hf Hf O O O O O Hf O O O O O O Hf O O O Hf O O Hf Hf O Hf O O Hf O Hf Hf O Hf O O O O O O Hf Hf Bi O O O O Bi O Bi O Bi La Bi O La O O O Bi O O", "tags": "11011111001111111000010010000111011000100000100000101010101000101110011111122212122121211121221121222221222111211212211212111112221221221112221111111111111111111111", "positions_angstrom": [[10.394, 3.292, 11.342], [3.269, 6.385, 13.344], [5.498, 1.942, 7.974], [8.45, 2.716, 16.663], [8.639, 2.268, 13.957], [3.508, 8.276, 9.848], [2.591, 6.963, 9.54], [5.054, 7.156, 11.577], [8.62, 5.064, 6.874], [3.021, 6.167, 8.181], [4.086, 3.491, 14.421], [8.636, 3.753, 11.688], [4.924, 8.481, 10.636], [8.105, 3.646, 13.329], [2.275, 0.652, 16.08], [8.392, 1.593, 15.486], [8.752, 6.406, 11.943], [2.45, 4.68, 5.972], [6.457, 4.384, 8.203], [3.416, 8.642, 6.435], [3.221, 0.674, 7.614], [8.207, 5.75, 9.474], [1.993, 8.897, 7.231], [6.089, 3.212, 7.152], [9.62, 0.559, 15.558], [8.752, 9.887, 7.496], [2.376, 6.126, 6.666], [6.188, 8.374, 7.986], [5.011, 3.895, 6.148], [3.785, 1.433, 10.068], [3.953, 5.989, 11.952], [3.998, 0.751, 11.577], [9.232, 0.253, 6.197], [8.97, 5.321, 10.798], [1.848, 9.614, 16.468], [0.744, 7.982, 7.758], [3.233, 3.182, 7.967], [9.786, 8.64, 7.669], [1.077, 7.533, 9.297], [7.53, 5.58, 7.99], [8.826, 3.444, 6.776], [0.48, 1.343, 7.814], [0.002, 1.269, 6.255], [3.533, 9.895, 5.405], [2.691, 0.275, 12.381], [3.462, 3.5, 6.368], [7.404, 2.807, 6.304], [4.726, 8.61, 7.369], [8.807, 0.345, 8.816], [3.287, 2.171, 5.461], [8.581, 7.399, 14.478], [3.953, 1.818, 8.516], [6.543, 7.142, 18.942], [2.821, 0.724, 6.008], [2.783, 5.987, 10.8], [9.991, 2.781, 5.848], [6.511, 3.71, 13.469], [9.069, 2.975, 8.318], [9.34, 6.379, 13.512], [6.768, 6.92, 7.568], [9.789, 1.638, 8.875], [0.836, 6.633, 6.828], [4.935, 3.342, 13.075], [7.237, 9.408, 7.322], [4.932, 9.903, 11.383], [10.304, 1.988, 10.38], [0.719, 3.222, 12.666], [3.229, 7.18, 5.754], [1.272, 0.677, 5.494], [10.442, 4.699, 10.486], [8.854, 4.867, 14.043], [6.151, 8.494, 9.584], [1.275, 7.08, 18.931], [9.016, 5.492, 20.877], [8.987, 1.994, 20.951], [10.103, 5.439, 24.546], [2.046, 5.445, 24.585], [7.614, 3.697, 22.777], [2.458, 5.443, 19.265], [0.898, 0.19, 24.166], [8.923, 0.262, 19.038], [10.141, 3.689, 22.588], [2.047, 8.938, 24.585], [6.207, 9.05, 20.549], [4.848, 5.451, 24.527], [10.309, 0.202, 20.495], [3.479, 8.944, 23.05], [10.496, 3.626, 20.454], [9.978, 4.138, 17.08], [6.525, 3.725, 18.765], [4.849, 1.95, 24.528], [0.944, 1.839, 20.168], [10.14, 7.191, 22.589], [4.889, 7.196, 22.568], [9.046, 7.32, 19.008], [3.824, 3.919, 18.73], [8.731, 5.447, 23.073], [0.995, 4.109, 18.528], [8.731, 1.947, 23.073], [0.899, 7.192, 24.167], [7.616, 7.199, 22.777], [6.139, 0.199, 24.16], [4.848, 8.948, 24.524], [2.524, 8.736, 19.158], [0.9, 3.69, 24.168], [2.36, 0.191, 22.767], [4.888, 3.694, 22.572], [1.015, 9.058, 20.53], [6.316, 1.96, 20.662], [3.719, 5.378, 20.919], [6.141, 3.698, 24.16], [3.618, 0.046, 18.94], [6.243, 5.384, 20.703], [7.288, 5.449, 24.59], [3.812, 1.986, 20.887], [2.363, 3.694, 22.77], [10.104, 8.947, 24.545], [7.737, 5.518, 19.24], [1.139, 9.012, 15.132], [2.05, 1.94, 24.585], [3.809, 7.08, 18.987], [6.141, 7.198, 24.157], [8.343, 5.531, 17.202], [0.429, 6.484, 13.435], [5.178, 7.181, 20.47], [7.748, 2.0, 19.268], [3.724, 8.902, 20.908], [3.48, 1.943, 23.053], [7.291, 1.95, 24.595], [7.612, 0.2, 22.778], [5.072, 3.678, 20.413], [7.288, 8.95, 24.591], [3.479, 5.446, 23.053], [4.998, 0.28, 20.45], [2.36, 7.194, 22.766], [8.73, 8.949, 23.071], [8.994, 8.938, 20.952], [0.698, 3.062, 15.768], [1.071, 5.358, 20.775], [4.887, 0.197, 22.572], [10.108, 1.941, 24.541], [10.139, 0.187, 22.586], [10.405, 7.208, 20.486], [7.703, 8.967, 19.161], [9.323, 7.484, 16.491], [6.394, 0.394, 18.714], [3.077, 8.63, 17.003], [1.106, 9.739, 17.907], [6.856, 1.104, 15.489], [5.704, 10.404, 16.726], [0.278, 5.721, 16.189], [2.676, 1.839, 18.146], [9.062, 3.668, 19.006], [0.818, 1.349, 14.529], [1.797, 4.911, 14.558], [2.264, 8.626, 13.268], [4.869, 1.888, 12.37], [5.302, 3.861, 16.568], [4.573, 4.5, 11.972], [3.949, 8.76, 14.444], [4.602, 1.879, 17.1], [4.513, 7.42, 15.962], [7.479, 8.978, 17.148], [3.541, 5.602, 16.232]]}, "structure_after_r2SCAN": {"cell_angstrom": [10.5, 10.5, 30.0], "elements": "Si O O O O O Si O O O O O Si Si O Si O O O Si O O O Si O Si Si Si O O Si Si O Si Si Si O O O Si Si O Si O O Si O O O O O Si O Si O O O O Si O Si O Si O O O O O O O O O O O O O O O Hf Hf O O O O O Hf Hf Hf Hf O O O O O O O Hf O Hf Hf O Hf O Hf Hf O O O O O Hf O O O O O O Hf O O O Hf O O Hf Hf O Hf O O Hf O Hf Hf O Hf O O O O O O Hf Hf Bi O O O O Bi O Bi O Bi La Bi O La O O O Bi O O", "tags": "11011111001111111000010010000111011000100000100000101010101000101110011111122212122121211121221121222221222111211212211212111112221221221112221111111111111111111111", "positions_angstrom": [[10.484, 3.365, 11.239], [3.379, 6.409, 13.316], [5.498, 1.942, 7.974], [8.411, 2.767, 16.593], [8.732, 2.431, 13.885], [3.517, 8.31, 9.824], [2.603, 6.988, 9.534], [5.1, 7.202, 11.524], [8.62, 5.064, 6.874], [3.021, 6.167, 8.181], [4.163, 3.655, 14.288], [8.744, 3.864, 11.591], [4.931, 8.535, 10.616], [8.194, 3.786, 13.223], [2.265, 0.843, 15.86], [8.386, 1.686, 15.368], [8.918, 6.533, 11.782], [2.45, 4.68, 5.972], [6.457, 4.384, 8.203], [3.416, 8.642, 6.435], [3.221, 0.674, 7.614], [8.242, 5.775, 9.43], [1.993, 8.897, 7.231], [6.089, 3.212, 7.152], [9.59, 0.631, 15.435], [8.752, 9.887, 7.496], [2.376, 6.126, 6.666], [6.188, 8.374, 7.986], [5.011, 3.895, 6.148], [3.781, 1.466, 10.065], [4.014, 6.035, 11.905], [4.016, 0.815, 11.578], [9.232, 0.253, 6.197], [9.099, 5.392, 10.7], [1.811, 9.84, 16.312], [0.744, 7.982, 7.758], [3.233, 3.182, 7.967], [9.786, 8.64, 7.669], [1.083, 7.542, 9.294], [7.53, 5.58, 7.99], [8.826, 3.444, 6.776], [0.48, 1.343, 7.814], [0.002, 1.269, 6.255], [3.533, 9.895, 5.405], [2.704, 0.379, 12.385], [3.462, 3.5, 6.368], [7.404, 2.807, 6.304], [4.726, 8.61, 7.369], [8.807, 0.345, 8.816], [3.287, 2.171, 5.461], [8.611, 7.571, 14.258], [3.953, 1.818, 8.516], [6.572, 7.344, 18.709], [2.821, 0.724, 6.008], [2.804, 6.031, 10.798], [9.991, 2.781, 5.848], [6.601, 3.821, 13.328], [9.069, 2.975, 8.318], [9.438, 6.546, 13.363], [6.768, 6.92, 7.568], [9.789, 1.638, 8.875], [0.836, 6.633, 6.828], [5.022, 3.437, 12.962], [7.237, 9.408, 7.322], [4.914, 9.948, 11.376], [10.331, 2.007, 10.364], [0.825, 3.344, 12.55], [3.229, 7.18, 5.754], [1.272, 0.677, 5.494], [10.544, 4.736, 10.328], [8.947, 5.026, 13.892], [6.162, 8.563, 9.572], [1.313, 7.302, 18.694], [9.07, 5.701, 20.637], [9.038, 2.191, 20.69], [10.154, 5.65, 24.294], [2.097, 5.656, 24.333], [7.665, 3.908, 22.525], [2.498, 5.654, 18.976], [0.949, 0.4, 23.914], [8.956, 0.46, 18.785], [10.192, 3.899, 22.336], [2.098, 9.149, 24.333], [6.249, 9.259, 20.309], [4.899, 5.662, 24.275], [10.348, 0.399, 20.24], [3.53, 9.154, 22.798], [10.544, 3.835, 20.219], [9.971, 4.298, 16.873], [6.549, 3.94, 18.546], [4.9, 2.161, 24.276], [0.994, 2.041, 19.928], [10.191, 7.402, 22.337], [4.94, 7.406, 22.316], [9.077, 7.511, 18.764], [3.842, 4.072, 18.532], [8.782, 5.657, 22.821], [1.026, 4.3, 18.278], [8.782, 2.157, 22.82], [0.95, 7.402, 23.915], [7.667, 7.409, 22.525], [6.19, 0.41, 23.908], [4.899, 9.159, 24.272], [2.549, 8.955, 18.969], [0.951, 3.901, 23.915], [2.411, 0.402, 22.515], [4.939, 3.905, 22.32], [1.054, 9.254, 20.338], [6.365, 2.159, 20.395], [3.766, 5.614, 20.646], [6.192, 3.908, 23.908], [3.668, 0.241, 18.717], [6.294, 5.593, 20.48], [7.339, 5.659, 24.338], [3.855, 2.19, 20.629], [2.414, 3.905, 22.518], [10.154, 9.158, 24.292], [7.768, 5.722, 19.022], [1.117, 9.2, 14.983], [2.101, 2.151, 24.333], [3.864, 7.305, 18.702], [6.192, 7.409, 23.905], [8.316, 5.698, 16.956], [0.529, 6.665, 13.322], [5.209, 7.383, 20.227], [7.802, 2.199, 18.99], [3.773, 9.089, 20.666], [3.531, 2.154, 22.801], [7.342, 2.161, 24.343], [7.663, 0.411, 22.526], [5.12, 3.882, 20.188], [7.339, 9.16, 24.339], [3.53, 5.656, 22.8], [5.064, 0.489, 20.208], [2.411, 7.404, 22.513], [8.781, 9.16, 22.819], [9.032, 9.148, 20.69], [0.634, 3.183, 15.583], [1.13, 5.561, 20.51], [4.938, 0.407, 22.319], [10.159, 2.151, 24.289], [10.19, 0.398, 22.334], [10.443, 7.408, 20.242], [7.733, 9.172, 18.924], [9.298, 7.675, 16.289], [6.433, 0.579, 18.452], [3.021, 8.845, 16.839], [1.107, 10.027, 17.764], [6.852, 1.228, 15.222], [5.679, 10.59, 16.49], [0.282, 5.874, 16.015], [2.689, 2.045, 17.992], [9.09, 3.892, 18.794], [0.759, 1.441, 14.355], [1.819, 5.02, 14.455], [2.297, 8.703, 13.194], [4.924, 1.953, 12.326], [5.314, 4.036, 16.419], [4.664, 4.557, 11.826], [3.977, 8.815, 14.365], [4.619, 2.043, 16.886], [4.464, 7.534, 15.97], [7.496, 9.134, 16.904], [3.449, 5.722, 16.234]]}, "run_times": ["melt and quench of 2 cells with the learned potential PET-MAD, 64 runs (164 atoms): 2,636 to 8,797 s each on 4 vCPUs (AMD EPYC, Intel Xeon).", "r²SCAN relaxation, 127 runs (164 atoms): 116 to 1,249 s each on 16 vCPUs (AMD EPYC, Intel Xeon).", "HSE06 single point, 4 runs (164 atoms): 659 to 1,110 s each on 16 vCPUs (Intel Xeon)."]}